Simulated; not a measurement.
{"formula": "KLi3PbO4", "space_group": "P-1", "property": "Bader charges", "method": {"name": "r²SCAN, with Bader's analysis of the density", "program": "our DFT code", "known_error": "In our tests on over 100 crystals, our DFT code's and VASP's mean charges of an element differed by 0.01 e in the median, and by about 0.3 e at most, in perchlorates, where our DFT code's match a calculation with all the electrons."}, "notes": ["Sites are numbered by element in the order of the structure's list, and are given only where an element's atoms differ by 0.05 e or more.", "A Bader charge is not an oxidation state: in a salt it's usually smaller, and in an alloy it also counts how the atoms share the space.", "Our own script averages the atoms' charges, and gives any maximum of the density on a bond between two like atoms of a non-metal or metalloid to those atoms.", "The values leave out spin–orbit coupling.", "The remaining notes are on the crystal's structure and ground state.", "The gap in r²SCAN is typically 20 to 30% too narrow, by our tests."], "values": {"mean_charges_e": {"K": 0.83, "Li": 0.89, "Pb": 1.93, "O": -1.35}, "charges_of_unlike_sites_e": {"O1": -1.34, "O2": -1.43, "O3": -1.34, "O4": -1.29}, "mean_basin_volumes_Å3": {"K": 17.9, "Li": 3.0, "Pb": 16.3, "O": 16.8}}, "structure": {"cell": {"a": 5.934, "b": 5.919, "c": 6.942, "alpha": 71.9, "beta": 73.08, "gamma": 88.25}, "sites": [["K", "2i", 0.011, 0.4888, 0.25], ["Li", "2i", 0.1279, 0.0514, 0.0927], ["Li", "2i", 0.1644, 0.0661, 0.5531], ["Li", "2i", 0.4607, 0.6834, 0.8452], ["Pb", "2i", 0.4936, 0.2435, 0.7037], ["O", "2i", 0.1719, 0.8807, 0.3657], ["O", "2i", 0.2328, 0.9397, 0.8327], ["O", "2i", 0.3281, 0.3446, 0.9702], ["O", "2i", 0.3615, 0.3622, 0.4353]], "relaxed_in": "r²SCAN", "starting_structure": "a measured one from the Crystallography Open Database"}, "ground_state": {"method": "r²SCAN", "program": "our DFT code", "energy_above_hull_meV_per_atom": 0, "magnetic_order": "none"}, "run_times": {"this_property": ["Our DFT code, r²SCAN single point with Bader charges (18 atoms, 200 k-points): 13 s on 16 vCPUs (AMD EPYC)."]}}